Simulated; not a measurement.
{"formula": "Ti4Co2In5", "space_group": "P2/m", "property": "relaxed structure and formation energy", "method": {"name": "r²SCAN", "program": "dft", "known_error": "On magnetic metals in our tests, it missed measured formation enthalpies by 0.08 eV per atom and volumes by 2% on average. Its competing phases and elements may have used any of our builds. Put on one zero, their energies agreed within 0.13 meV per atom in nine of ten, but about one magnetic run in fifty ended in another state."}, "notes": ["A learned potential took the relaxation's first steps, and DFT finished it. No distortion of lower symmetry was looked for, except any that an order of spins or orbitals brings, so the crystal may be unstable against one.", "The hull is built from a list of measured and predicted phases of these elements, in the same method. Most of those were relaxed by a learned potential and then loosely by DFT, which in a few left the potential's cell as it was.", "In our tests the cohesive energies of 22 transition metals missed by 0.4 eV per atom on average, and a compound carries its elements' errors in proportion.", "The states at the Fermi level are averaged over about 0.1 eV.", "A label such as Ti1 counts that element's sites, in the structure's order.", "The formation energy is relative to ω-Ti (lower in r²SCAN than its usual form), ferromagnetic fcc Co (lower in r²SCAN than its usual form) and tetragonal In.", "Our list of phases has no other structure of this formula, so none was compared.", "r²SCAN puts the magnetic metals Cr, Fe and Co too low in energy beside many of their compounds, so one that has been made can seem unstable, most of all where that element is among its competing phases. In our tests, the formation energies of CoSb, Co₂P, Zr₂Co, HfCo₂, FeGe, FeSi and Cr₃Si lay about 0.1 to 0.2 eV per atom above measured ones, but those of Pt's alloys with Cr or Fe (CrPt₃, FePt, FePt₃ and Fe₃Pt) lay about as far below.", "r²SCAN can give a metal moments that are too large, or that the real one lacks, and can choose the wrong order."], "values": {"formation_energy_eV_per_atom": -0.293, "energy_above_hull_meV_per_atom": 15, "cohesive_energy_eV_per_atom": 3.95, "band_gap_eV": 0.0, "states_at_fermi_level_per_eV_per_atom": 0.4, "unenhanced_sommerfeld_coefficient_mJ_per_K2_per_mol_of_atoms": 0.93, "density_g_per_cm3": 7.43, "volume_Å3_per_atom": 17.95, "magnetic_order": "antiferromagnetic", "kind_of_order_is_decided_in_this_method": true, "net_moment_μB_per_formula_unit": 0.0, "dimensions_of_bonding": 3, "is_polar": false, "nearest_neighbours_Å": {"Ti–Co": 2.47, "Co–In": 2.73, "In–In": 2.94}, "neighbours": {"Ti1": "2 Co at 2.47 Å (77° apart), 8 In at 2.94 to 3.10 Å and 2 Ti at 3.07 Å", "Ti2": "4 Co (2 at 2.51 and 2 at 2.54 Å), 6 In (2 at 3.04, 2 at 3.09 and 2 at 3.15 Å) and 3 Ti (2 at 3.07 and 1 at 3.12 Å)", "Co": "6 Ti (2 at 2.47, 2 at 2.51 and 2 at 2.54 Å), 1 Co at 2.52 Å and 2 In at 2.73 and 2.79 Å", "In1": "6 In (2 at 2.94, 2 at 2.97 and 2 at 3.07 Å) and 4 Ti at 2.98 Å", "In2": "1 Co at 2.79 Å, 5 In at 2.97 to 3.20 Å and 6 Ti (2 at 3.04, 2 at 3.09 and 2 at 3.15 Å)", "In3": "1 Co at 2.73 Å, 5 In at 2.94 to 3.20 Å and 6 Ti (2 at 2.94, 2 at 3.04 and 2 at 3.10 Å)"}, "lowest_mixture_of_other_formulas": [{"formula": "Ti2In5", "space_group": "P4/mbm", "share_of_atoms": 0.636, "formation_energy_eV_per_atom": -0.251, "structure_is_from": "the Materials Project"}, {"formula": "TiCo", "space_group": "Pm-3m", "share_of_atoms": 0.364, "formation_energy_eV_per_atom": -0.408, "structure_is_from": "the Materials Project"}], "energy_above_that_mixture_meV_per_atom": 15}, "structure": {"cell": {"a": 7.306, "b": 3.067, "c": 8.845, "beta": 95.15}, "sites": [["Ti", "2m", 0.3092, 0, 0.1609], ["Ti", "2m", 0.3074, 0, 0.563], ["Co", "2n", 0.4214, 0.5, 0.3671], ["In", "1b", 0, 0.5, 0], ["In", "2n", 0.038, 0.5, 0.3369], ["In", "2n", 0.3505, 0.5, 0.8608]], "relaxed_in": "r²SCAN", "before_relaxation": {"source": "a calculated one, made by putting other elements into a structure from the Materials Project or the Crystallography Open Database and relaxing it with the learned potential PET-OMat", "space_group": "P2/m", "cell": {"a": 7.361, "b": 3.103, "c": 8.859, "beta": 95.72}, "sites": [["Ti", "2m", 0.306, 0, 0.1703], ["Ti", "2m", 0.3108, 0, 0.5631], ["Co", "2n", 0.4182, 0.5, 0.3669], ["In", "1b", 0, 0.5, 0], ["In", "2n", 0.0331, 0.5, 0.3383], ["In", "2n", 0.3534, 0.5, 0.8632]]}}, "notes_on_the_results": {"notes": ["The relaxed crystal is itself among the listed phases, one built by analogy with a form of Zr₄Co₂In₅."]}, "run_times": {"relaxation_and_ground_state": ["The learned potential PET-OMat, first guess at the structure, which DFT may not use (11 atoms): 11 s on 4 vCPUs (AMD EPYC).", "r²SCAN single point (11 atoms, 48 k-points, spin-polarised): 11 s on 4 vCPUs (AMD EPYC).", "r²SCAN single point (11 atoms, 440 k-points, spin-polarised): 27 s on 16 vCPUs (AMD EPYC).", "r²SCAN relaxation (11 atoms, 180 k-points, spin-polarised, 5 steps): 26 s on 16 vCPUs (Intel Xeon).", "r²SCAN single point (11 atoms, 240 k-points, light settings): 21 s on 4 vCPUs (AMD EPYC).", "r²SCAN single point, 23 runs (spin-polarised): from 14 s (11 atoms, 264 k-points, light settings) to 45 s (22 atoms, 120 k-points, light settings) on 16 vCPUs (AMD EPYC), summing to 10 min.", "r²SCAN relaxation (11 atoms, 180 k-points, spin-polarised, 4 steps): 34 s on 16 vCPUs (AMD EPYC).", "r²SCAN single point with band energies (11 atoms, 440 k-points, bands at 312 k-points, spin-polarised): 78 s on 16 vCPUs (AMD EPYC).", "Together these used 3.4 vCPU-hours."]}}